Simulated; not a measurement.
{"formula": "Ca2LaAgF8", "space_group": "I4/mmm", "property": "large polarons", "method": {"name": "r²SCAN, by Fröhlich's model and Feynman's solution of it, from the band masses, the Born charges and the vibrations at Γ", "program": "dft", "known_error": "In our tests on six simple semiconductors and halides, the electrons' coupling lay within 20% of the value that follows from measurements in five (listed by Devreese, arXiv:cond-mat/0004497) and was half of it in CuCl (whose measured phonon we took from memory), and holes, edges of d or f bands and compounds of Pb, Bi or Po weren't tested."}, "notes": ["Masses are in electron masses, at the polar phonons' energy from each band edge, and α is the Fröhlich coupling. The model leaves out short-range forces, which can trap a carrier whatever its α.", "Here k is in the reciprocal vectors of the cell that is given.", "The remaining notes are on the crystal's structure and ground state.", "r²SCAN puts Cu's and Ag's filled d levels too high, so such a compound's gap is typically 1 to 2 eV too narrow, and can close."], "caution": "Some of these results are doubtful; see the notes after them.", "structure": {"cell": {"a": 5.569, "c": 11.314}, "sites": [["Ag", "2a", 0, 0, 0], ["Ca", "4d", 0, 0.5, 0.25], ["La", "2b", 0, 0, 0.5], ["F", "16m", 0.2421, 0.2421, 0.3681]], "relaxed_in": "r²SCAN", "starting_structure": "a calculated one, made by putting other elements into a structure from the Materials Project or the Crystallography Open Database and relaxing it with the learned potential PET-OMat"}, "values": {"electron_frohlich_coupling": 3.79, "electron_polaron_binding_meV": 207, "electron_polaron_mass_m_e": 1.5, "hole_frohlich_coupling": null, "hole_polaron_binding_meV": null, "hole_polaron_mass_m_e": null, "mean_longitudinal_polar_phonon_meV": 52}, "ground_state": {"method": "r²SCAN", "program": "dft", "energy_above_hull_meV_per_atom": 38, "magnetic_order": "none"}, "notes_on_the_results": {"notes": ["ε∞ is 2.41 and ε₀ is 8.30, and 1/ε∞ − 1/ε₀, as a mean over directions, is 0.294. The longitudinal polar modes that screen most lie at about 54 meV.", "Electrons, at Γ: the conductivity mass is 0.63, and α uses ⟨√m⟩² = 0.63. Summed over the polar modes, α is 3.79, and with a mean phonon of 52 meV the length √(ħ/2mω) is 10.8 Å. The polaron is bound by 207 meV, and its mass is 1.5.", "Holes, at the zone-boundary point k = (0.5, 0, 0.5): the conductivity mass is 9.3, and α uses ⟨√m⟩² = 12. Summed over the polar modes, α is 16.75, and with a mean phonon of 52 meV the length √(ħ/2mω) is 2.4 Å. The polaron is bound by 1690 meV, and its mass is 33000. With the band's anisotropy, the coupling is taken to add to the polaron's mass as α = 21.13 would in a round band. By direction and band, the masses run from about 5.6 to 92 or more, so one mass stands for them only roughly. The polaron's binding and mass are unsure, since so strongly coupled a carrier may well trap itself and hop, which a large polaron's model doesn't describe. None of these numbers for the holes counts as a value, since in r²SCAN another valley at the zone-boundary point k = (0, 0, 1), or a flat stretch of the band, lies within 0.05 eV of their edge, and the model leaves that out."]}, "run_times": {"this_property": ["r²SCAN DFPT Γ-point phonons, permittivity and Born charges with their ground state (12 atoms, 75 k-points, further k-points of its own for the field's response): 70 s on 4 vCPUs (Intel Xeon 6975P-C).", "r²SCAN single point with band energies, 5 runs (12 atoms, 75 k-points): from 8 s (bands at 49 k-points) to 41 s (bands at 105 k-points) on 4 vCPUs, summing to 91 s.", "Together these used 11 vCPU-minutes."]}}